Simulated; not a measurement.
{"formula": "Ti4ZnSi7", "space_group": "I-4m2", "property": "relaxed structure and formation energy", "method": {"name": "r²SCAN", "program": "dft", "known_error": "On alloys and other crystals with few anions or none in our tests, it missed measured formation enthalpies by 0.05 eV per atom and volumes by 1.5% on average. Its competing phases and elements may have used any of our builds. Put on one zero, their energies agreed within 0.13 meV per atom in nine of ten, but about one magnetic run in fifty ended in another state."}, "notes": ["A learned potential took the relaxation's first steps, and DFT finished it. No distortion of lower symmetry was looked for, except any that an order of spins or orbitals brings, so the crystal may be unstable against one.", "The hull is built from a list of measured and predicted phases of these elements, in the same method. Most of those were relaxed by a learned potential and then loosely by DFT, which in a few left the potential's cell as it was.", "In our tests the cohesive energies of 22 transition metals missed by 0.4 eV per atom on average, and a compound carries its elements' errors in proportion.", "The states at the Fermi level are averaged over about 0.1 eV.", "A label such as Ti1 counts that element's sites, in the structure's order.", "The formation energy is relative to ω-Ti (lower in r²SCAN than its usual form), hcp Zn and diamond Si.", "The TiSi₂ in the mixture lies 23 meV per atom below its usual form, which is in space group Fddd (COD 1532210).", "Our list of phases has no other structure of this formula, so none was compared."], "structure": {"cell": {"a": 3.555, "c": 27.226}, "sites": [["Ti", "4e", 0, 0, 0.1772], ["Ti", "4f", 0, 0.5, 0.0769], ["Zn", "2a", 0, 0, 0], ["Si", "2b", 0, 0, 0.5], ["Si", "2c", 0, 0.5, 0.25], ["Si", "2d", 0, 0.5, 0.75], ["Si", "4e", 0, 0, 0.3481], ["Si", "4f", 0, 0.5, 0.5917]], "relaxed_in": "r²SCAN", "before_relaxation": {"source": "a calculated one, made by putting other elements into a structure from the Materials Project or the Crystallography Open Database and relaxing it with the learned potential PET-OMat", "space_group": "I-4m2", "cell": {"a": 3.587, "c": 27.101}, "sites": [["Ti", "4e", 0, 0, 0.177], ["Ti", "4f", 0, 0.5, 0.0772], ["Zn", "2a", 0, 0, 0], ["Si", "2b", 0, 0, 0.5], ["Si", "2c", 0, 0.5, 0.25], ["Si", "2d", 0, 0.5, 0.75], ["Si", "4e", 0, 0, 0.3472], ["Si", "4f", 0, 0.5, 0.5922]]}}, "values": {"formation_energy_eV_per_atom": -0.509, "energy_above_hull_meV_per_atom": 33, "cohesive_energy_eV_per_atom": 4.92, "band_gap_eV": 0.0, "states_at_fermi_level_per_eV_per_atom": 0.37, "unenhanced_sommerfeld_coefficient_mJ_per_K2_per_mol_of_atoms": 0.88, "density_g_per_cm3": 4.38, "volume_Å3_per_atom": 14.33, "magnetic_order": "none", "dimensions_of_bonding": 3, "is_polar": false, "nearest_neighbours_Å": {"Si–Si": 2.42, "Zn–Si": 2.51, "Ti–Si": 2.55}, "neighbours": {"Ti1": "10 Si (4 at 2.61, 4 at 2.66 and 2 at 2.93 Å) and 2 Ti at 3.26 Å", "Ti2": "8 Si (4 at 2.55, 2 at 2.71 and 2 at 2.75 Å), 2 Zn at 2.75 Å and 2 Ti at 3.26 Å", "Zn": "8 Si (4 at 2.51 and 4 at 3.06 Å) and 4 Ti at 2.75 Å [distorted cuboctahedron]", "Si1": "4 Zn at 2.51 Å and 4 Ti at 2.75 Å", "Si2 and Si3": "4 Si at 2.51 Å and 4 Ti at 2.66 Å", "Si4": "2 Si at 2.42 Å and 6 Ti (4 at 2.61 and 2 at 2.71 Å)", "Si5": "2 Si at 2.42 Å, 6 Ti (4 at 2.55 and 2 at 2.93 Å) and 2 Zn at 3.06 Å"}, "shortest_distances_of_other_pairs_Å": {"Zn–Zn": 3.55}, "lowest_mixture_of_other_formulas": [{"formula": "TiSi2", "space_group": "Cmcm", "share_of_atoms": 0.75, "formation_energy_eV_per_atom": -0.547, "structure_is_from": "the Materials Project"}, {"formula": "TiSi", "space_group": "Pnma", "share_of_atoms": 0.167, "formation_energy_eV_per_atom": -0.796, "structure_is_from": "the Materials Project"}, {"formula": "Zn", "share_of_atoms": 0.083}], "energy_above_that_mixture_meV_per_atom": 33}, "notes_on_the_results": {"notes": ["No lower state came from starting with parallel or opposed spins."]}, "run_times": {"relaxation_and_ground_state": ["r²SCAN single point, 11 runs: from 8 s (12 atoms, 200 k-points, light settings) to 63 s (24 atoms, 100 k-points, spin-polarised, light settings) on 4 vCPUs, summing to 4.5 min.", "r²SCAN relaxation (12 atoms, 256 k-points, 5 steps): 13 s on 4 vCPUs (AMD EPYC 9R45).", "r²SCAN single point with band energies (12 atoms, 256 k-points, bands at 151 k-points): 43 s on 4 vCPUs (Intel Xeon 6975P-C).", "Together these used 22 vCPU-minutes."]}}